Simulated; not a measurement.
{"molecule": "RhCl3", "what": "The cross section and rate for the ionisation of rhodium trichloride by electrons, with its polarisability, in the gas", "formula": "Cl3Rh", "about": "Each species is calculated as one molecule in vacuum, in its lowest form found. Molecules are chosen to fill series, and some have never been made.", "series": ["The ions of MCl3, in the gas", "The ions of RhCl2X, in the gas", "The ions of RhX3, in the gas", "The ions of RhH₃₋ₙClₙ, in the gas", "The ions of RhMe₃₋ₙClₙ, in the gas", "The ions of RhF₃₋ₙClₙ, in the gas", "The ions of RhClₙ, in the gas", "The ions of RhCl₃₋ₙBrₙ, in the gas", "The ions of RhCl₃₋ₙ(NH2)ₙ, in the gas", "The ions of RhCl₃₋ₙ(OH)ₙ, in the gas"], "method": {"structure": "The lowest form found of the neutral, a singlet, from starts that the learned potential OrbMol-v2 proposed. It was relaxed in ωB97X-D3(BJ), in PySCF.", "cross_section": "The binary-encounter-Bethe (BEB) model of Kim and Rudd (Phys. Rev. A 50, 3954), a formula with no fitted constant, on the binding and kinetic energies of Hartree–Fock orbitals from PySCF 2.15.1. Those are in def2-TZVP. The level with the largest share (74%) of the orbital that ωB97X-D3(BJ)'s ion lacks is moved to ωB97M-V's vertical ionisation energy, as is any that lies above that, and the others keep Hartree–Fock's energies, which are often too deep. The rates depend strongly on those levels, so they're rougher than the peak. It's the total over all the ions that a collision gives, but leaves out excitation followed by autoionisation. Orbitals of like energies are listed together. Atoms beyond Ne have that basis uncontracted, and SBKJC core potentials, after Huo and Kim (Chem. Phys. Lett. 319, 576). Ionisation from those cores is left out.", "on_G₀W₀'s_levels": "The same sum, on ωB97X-D3(BJ)'s orbitals in that basis, with their binding energies from PySCF's G₀W₀ (density-fitted, by analytic continuation), and with no level moved. Each estimates a band of the photoelectron spectrum, without spin–orbit coupling, though beyond about 20 eV a real band often breaks up into satellites. Levels that DFT puts deeper than 40 eV only keep DFT's energies, and are marked so. A level's make-up is Löwdin's, in the free atoms' orbitals.", "dipole_and_polarisability": "ωB97M-V without its VV10 term, in PySCF, with all electrons in x2c-TZVPPall and diffuse functions. The polarisability is the electronic part alone, from the dipole in small static fields."}, "checks_against_measurements": ["On 1 measured peak cross section of a transition metal's compound, BEB on Hartree–Fock's levels is off by 0.30 Å² (2.0%), but that is too few to judge. BEB on G₀W₀'s levels is off by 9.7%.", "The rates, and the cross sections away from the peak, aren't checked.", "On 23 measured first photoelectron bands of transition metals' compounds (mostly closed shells), G₀W₀ is off by a mean of 0.25 eV (2.6%) and at most 0.7 eV, which passes the limit of 5% that was set beforehand. Their deeper levels aren't checked.", "On 16 measured polarisabilities (of hydrides, halides, three metallocenes and OsO4), ωB97M-V is off by a mean of 0.31 Å³ (3.6%), which passes the limit of 6% that was set beforehand, as do its trends. It had no case like this one, so this counts as unchecked."], "doubts": ["Some of these results are doubtful; see the notes after them."], "vertical_ionisation_energy_eV": {"ωB97M-V": 10.26, "PBE0-D3(BJ)": 9.96, "r²SCAN-D4": 9.66, "B2GP-PLYP-D3(BJ)": 10.32, "CCSD(T)": 10.03}, "Hartree–Fock_orbitals_[binding_eV,kinetic_eV,electrons]": [[12.0, 38.9, 4, "moved to the ionisation energy"], [12.4, 24.6, 2], [12.5, 38.9, 2], [13.1, 24.4, 4], [14.2, 24.7, 2], [15.1, 37.2, 4], [16.7, 60.1, 2], [17.4, 63.5, 4], [29.6, 16.0, 6], [68.5, 65.3, 6], [106.1, 43.4, 2]], "BEB_cross_section_Å²": {"12 eV": 0.39, "15 eV": 1.8, "20 eV": 5.03, "30 eV": 9.36, "50 eV": 13.0, "70 eV": 13.7, "100 eV": 13.4, "200 eV": 10.7, "500 eV": 6.33, "1000 eV": 3.85}, "its_peak": {"eV": 75, "Å²": 13.8}, "BEB_rate_coefficient_for_Maxwellian_electrons_m³_per_s": {"kT = 2 eV": {"value": 2.7e-16, "with_the_methods'_highest_and_lowest_ionisation_energies": [2.7e-16, 3.6e-16]}, "kT = 3 eV": {"value": 2.5e-15, "with_the_methods'_highest_and_lowest_ionisation_energies": [2.5e-15, 2.9e-15]}, "kT = 5 eV": {"value": 1.7e-14, "with_the_methods'_highest_and_lowest_ionisation_energies": [1.7e-14, 1.9e-14]}, "kT = 10 eV": {"value": 9.4e-14, "with_the_methods'_highest_and_lowest_ionisation_energies": [9.3e-14, 9.9e-14]}}, "on_G₀W₀'s_levels": {"G₀W₀_levels_[binding_eV,kinetic_eV,electrons,make-up]": [[10.3, 51.6, 4, "62% Cl 3p, 37% Rh 4d"], [10.5, 53.7, 2, "48% Rh 4d, 47% Cl 3p"], [11.6, 25.0, 2, "100% Cl 3p"], [12.2, 24.9, 4, "95% Cl 3p"], [13.2, 26.7, 2, "84% Cl 3p"], [13.9, 42.4, 6, "54% Cl 3p, 42% Rh 4d"], [14.3, 45.9, 4, "53% Rh 4d, 45% Cl 3p"], [25.1, 16.9, 4, "94% Cl 3s"], [25.3, 15.1, 2, "86% Cl 3s"], [59.5, 65.4, 6, "99% Rh 4p", "DFT's"], [92.9, 43.9, 2, "99% Rh 4s", "DFT's"]], "BEB_cross_section_Å²": {"12 eV": 0.47, "15 eV": 2.46, "20 eV": 6.28, "30 eV": 11.2, "50 eV": 15.0, "70 eV": 15.8, "100 eV": 15.3, "200 eV": 12.1, "500 eV": 7.13, "1000 eV": 4.32}, "its_peak": {"eV": 72, "Å²": 15.8}, "BEB_rate_coefficient_for_Maxwellian_electrons_m³_per_s": {"kT = 2 eV": 3.5e-16, "kT = 3 eV": 3.2e-15, "kT = 5 eV": 2.2e-14, "kT = 10 eV": 1.1e-13}, "agreement": "Its first level, at 10.32 eV, is within 1% of ωB97M-V's vertical ionisation energy without its spin–orbit shift. Its peak is 15% above that on Hartree–Fock's levels, and its rate at kT = 3 eV is 28% above theirs."}, "in_ωB97M-V": {"dipole_moment_D": 2.26, "mean_polarisability_Å³": 12.4}, "atoms_in_ωB97X-D3(BJ)_Å": "Rh 0.000 0.000 0.000; Cl 0.448 -2.058 -0.466; Cl -1.993 0.304 -0.767; Cl 1.266 1.141 -1.322", "notes_on_the_results": {"doubts": ["The methods disagree on the spin of RhCl3: the triplet is lower in PBE0-D3(BJ) and r²SCAN-D4, by up to 0.24 eV. The relaxed RhCl3 is taken as the singlet in every method.", "The methods disagree on the spin of RhCl3: the quintet is lower in r²SCAN-D4, by up to 0.02 eV. The relaxed RhCl3 is taken as the singlet in every method.", "In the reference determinant of B2GP-PLYP-D3(BJ), RhCl3⁺ at the neutral's structure is a mixture of spins (⟨S²⟩ is 1.07, against 0.75 for a pure doublet), which makes B2GP-PLYP-D3(BJ) less sure.", "In B2GP-PLYP-D3(BJ), RhCl3⁺ at the neutral's structure slid away from the electronic state that it started in."]}, "run_times": ["ωB97X-D3(BJ) relaxations of a neutral species, with its vibrations, and its single points in four functionals and with spin–orbit coupling, and its ions at that structure, its Hartree–Fock orbitals and its dipole in small fields, in PySCF (4 atoms): 1,106 s on 4 vCPUs (AMD EPYC).", "ωB97X-D3(BJ) single points of a neutral and its cation, with the neutral's Hartree–Fock orbitals and G0W0 levels, in PySCF (4 atoms): 39 s on 4 vCPUs (AMD EPYC)."]}